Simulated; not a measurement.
{"step": "CH3C* → CH3* + C*", "face": "CoSi₂(110)", "about": "Part of a network of reactions for the thermal atomic layer deposition of CoSi2 on itself. The slab was cut from the crystal at rev-vdW-DF2's lattice (a = 5.349 Å), and is 7.6 Å thick, with its lowest 60% of atoms held and Co and Si outermost. In rev-vdW-DF2 its surface energy is 16% above that of the lowest face that was tried, (111), at chemical potentials midway between those of the film's equilibria with its two neighbouring solids. In rev-vdW-DF2's tests of this slab with Cl, CO and an adatom, a finer k-mesh than the energies' moved an energy of adsorption by up to 0.03 eV (1.8%), a wider cell (where the site was the same) by 0.02 eV (1.3%), and more held layers by 0.03 eV (1.8%), where the percentages are of those energies' mean size.", "method": "Plane-wave PAW DFT in our DFT code. rev-vdW-DF2 made the structures and vibrations, from starts that learned potentials proposed, and r²SCAN+rVV10, optB88-vdW and RPBE are single points on those structures. optB88-vdW is close kin to rev-vdW-DF2, so their agreement shows little, and RPBE has no dispersion, so it binds large fragments too weakly. A star marks what is adsorbed. Each fragment is alone in its cell on a clean face, where a film that grows is crowded and rough. Energies are electronic, with no zero-point energy unless they say so. The slab is Co30Si60, with its lowest 54 atoms held, in a cell of 1.21 nm² by 25 Å, with a dipole correction. Its k-mesh is 2×2 shifted for structures and 3×3 shifted for energies, which are extrapolated from a Gaussian smearing of 0.2 eV. Each energy had a search for lower electronic states. rev-vdW-DF2's also tested for a magnet, and the other methods have spin only where it found one. Wavenumbers are with the slab held still, so by the reduced mass the stretch of a bond to one of its atoms is too low, by up to about half where that atom is much the lighter. Reactants and products are each at their lowest found, and apart, from runs that aren't among those timed here. Atoms count as bonded within 1.22 times the sum of their covalent radii plus 0.1 Å, and hollows of different stacking aren't told apart.", "search": "The learned potential PET-MAD began 18 scans and 40 guesses with the bonds half made, and refined the lowest, which it also tried at 24 other places. Another learned potential climbed from 32 copies of the lowest tops. DFT tried 1 of the lowest paths, and a lower one may exist. Moves between sites and conformers are taken to be faster than the step. One calculator jumped between all these structures, which is the likely cause of any warning on its trajectory's energy.", "known_errors": ["Against 15 barriers of small molecules on Ru, Rh, Ir and NiAl, derived from measurements (three are those of functionals that match molecular beams, one of them RPBE), the mean absolute error was 0.41 eV (46% of the mean size) in rev-vdW-DF2, 0.50 (55%) in r²SCAN+rVV10, 0.35 (39%) in optB88-vdW and 0.16 (18%) in RPBE. On average rev-vdW-DF2 put the 7 from the gas 0.56 eV (77%) too low, the 5 splittings on the surface 0.29 eV (31%) too low and the 3 recombinations 0.28 eV (22%) too high. In rev-vdW-DF2, 29 differences between them of over 0.2 eV (0.87 on average) were 58% off, and 86% had the right sign. So rev-vdW-DF2 missed our pass mark (0.2 eV and 25%, with differences under 50% off and 85% right in sign). RPBE met it. Trends between faces are barely tested. No measured case had a halogen, a precursor or a large ligand, or was on Mo or a silicide.", "A random 162 steps were searched again on PET-MAD alone, about three times as hard and from another seed. In rev-vdW-DF2 its top was over 0.1 eV lower (about 14% of a typical barrier) in 24, and that much higher in 11. Only 10 of the lower ones were converged saddles that lead to the products, and those were at most 0.5 eV lower.", "As a test of the program alone, VASP made r²SCAN+rVV10 single points on the same structures for 1099 steps of smaller fragments without spin. Its barriers differed from our DFT code's by a mean 0.004 eV (0.6% of their mean size), and by at most 0.03."], "outcome": "The top is a saddle that was converged on DFT's forces, with a negative curvature along its mode. DFT relaxations from its two sides gave the structures before and after it. Those could stop at 0.05 eV/Å, so either may be a shelf and no true minimum.", "top_above_the_reactants_eV": {"rev-vdW-DF2": 2.01, "r²SCAN+rVV10": 2.11, "optB88-vdW": 1.98, "RPBE": 2.08, "range": "0.13 eV, 6% of their mean size (0.13 eV without RPBE)"}, "reaction_energy_eV": {"rev-vdW-DF2": 0.78, "r²SCAN+rVV10": 0.72, "optB88-vdW": 0.72, "RPBE": 0.82, "range": "0.10 eV, 13% of their mean size (0.06 eV without RPBE)", "signs": "agree"}, "rates": {"about": "By transition-state theory, at kT/h over the highest in free energy of the top and the two sides, with no tunnelling, diffusion or count of equivalent paths. Where two fragments meet, a constant is per site, and is to be multiplied by both coverages. The adsorbate's atoms vibrate harmonically on a rigid slab, with imaginary modes and those under 50 cm⁻¹ raised to that, which understates the entropy of what is loosely bound.", "°C": [200, 300, 400], "forward": {"rev-vdW-DF2_zero_point_change_to_the_top_eV": -0.08, "rev-vdW-DF2_prefactor_over_the_top_at_300_°C_per_s": "5.2e+12", "log10_rate_constant_per_s": {"rev-vdW-DF2": [-7.9, -4.2, -1.7], "r²SCAN+rVV10": [-9.0, -5.1, -2.4], "optB88-vdW": [-7.5, -3.9, -1.4], "RPBE": [-8.7, -4.9, -2.2], "range": [1.5, 1.2, 1.0], "range_without_RPBE": [1.5, 1.2, 1.0]}}, "backward": {"rev-vdW-DF2_zero_point_change_to_the_top_eV": -0.03, "rev-vdW-DF2_prefactor_over_the_top_at_300_°C_per_s": "1.1e+13", "log10_rate_constant_per_s": {"rev-vdW-DF2": [0.2, 2.5, 4.1], "r²SCAN+rVV10": [-1.4, 1.1, 2.9], "optB88-vdW": [0.0, 2.3, 3.9], "RPBE": [-0.1, 2.2, 3.9], "range": [1.6, 1.4, 1.2], "range_without_RPBE": [1.6, 1.4, 1.2]}}}, "in_rev-vdW-DF2": {"apart": {"CH3C*": "C to 2 Co and 2 Si", "CH3*": "C to 1 Si", "C*": "C to 2 Co and 2 Si"}, "along_the_path": {"before": {"eV_against_the_top_on_the_structures_mesh": -2.02, "parting_C1–C2_Å": 1.53, "bonded": "C to 2 Co and 2 Si"}, "top": {"eV_against_the_top_on_the_structures_mesh": 0.0, "parting_C1–C2_Å": 2.26, "bonded": "C to 2 Co and 2 Si; C to 1 Co"}, "after": {"eV_against_the_top_on_the_structures_mesh": -1.32, "parting_C1–C2_Å": 4.23, "bonded": "C to 2 Co and 2 Si; C to 1 Si"}}, "at_the_top": {"bonds_to_the_slab_Å": {"C1–Co(s)": [1.83, 1.95], "C1–Si(s)": [1.83, 1.83], "C2–Co(s)": [2.14]}, "own_bonds_Å": {"C2–H3": 1.1, "C2–H4": 1.09, "C2–H5": 1.09}, "bader_charge_e": -1.85, "bader_charges_e": {"C1": -1.76, "C2": -0.18, "H3": 0.03, "H4": 0.03, "H5": 0.03}, "work_function_eV": {"clean": 5.09, "with_it": 4.87}, "d_band_centre_of_the_bonded_atoms_when_clean_eV": -1.17, "largest_move_of_a_slab_atom_Å": 0.42, "wavenumbers_cm-1": "246i 71 140 315 349 579 629 721 770 1099 1361 1404 2957 3050 3087", "structure_Å": "C1 0.00 0.00 0.64; C2 0.50 -1.49 2.26; H3 0.20 -0.57 2.78; H4 -0.21 -2.29 2.50; H5 1.53 -1.72 2.51; Co(s) 0.58 -1.66 0.13; Co(s) -0.63 1.76 0.08; Si(s) 1.53 0.82 0.04; Si(s) -1.70 -0.34 0.04"}}, "run_times": ["a search for a fragment's poses with the learned potential PET-MAD (95 atoms): 369 s on 16 vCPUs (Intel Xeon).", "a search for a step's saddles with the learned potential PET-MAD (95 atoms): 1,505 s on 16 vCPUs (Intel Xeon).", "rev-vdW-DF2 search for a saddle and its ends in our DFT code, with the learned potential PET-MAD choosing the steps (95 atoms): 1,055 s on 16 vCPUs (Intel Xeon).", "rev-vdW-DF2 relaxation of a slab in our DFT code (90 atoms): 25 s on 16 vCPUs (AMD EPYC).", "rev-vdW-DF2 single point on a slab in our DFT code, with a search for lower electronic states, 3 runs (90 to 95 atoms): 59 to 506 s each on 16 vCPUs (AMD EPYC, Intel Xeon).", "r²SCAN+rVV10 single point on a slab in our DFT code, with a search for lower electronic states, 2 runs (90 to 95 atoms): 132 to 466 s each on 16 vCPUs (AMD EPYC, Intel Xeon).", "optB88-vdW single point on a slab in our DFT code, with a search for lower electronic states, 2 runs (90 to 95 atoms): 61 to 154 s each on 16 vCPUs (Intel Xeon).", "RPBE single point on a slab in our DFT code, with a search for lower electronic states, 2 runs (90 to 95 atoms): 38 to 75 s each on 16 vCPUs (AMD EPYC, Intel Xeon).", "searches for saddles and their ends with a learned potential, and not DFT (95 atoms): 41 s on one shared H100.", "rev-vdW-DF2 force constants of an adsorbate by finite differences in our DFT code (95 atoms): 456 s on 16 vCPUs (AMD EPYC)."]}